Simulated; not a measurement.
{"material": "amorphous Zr₀.₈Ta₀.₂O₂.₁ on monolayer WS₂", "family": "amorphous insulators on monolayer channels", "design": {"channel": "WS2", "host": "Zr", "guest": "Ta", "share": 0.2, "nitrogen": 0}, "what": "one periodic stack of amorphous Zr₀.₈Ta₀.₂O₂.₁ and monolayer WS₂, with two interfaces", "formula": "Ta8W12Zr32H8O88S24", "method": "A stack is periodic, with one perfect trigonal prismatic sheet of 12 formula units between the two faces of a film of the insulator. The film was melted and quenched alone by the learned potential PET-MAD, with every mass set to 25 u, and four hydrogens on each face, which extra anions balance (two H₂O in an oxide). Restraints kept it within 21 Å, the anions apart, and each hydrogen on an anion near its face. That potential, with D3's dispersion, laid the sheet on the film and set the stack's height. Then r²SCAN+rVV10 relaxed its atoms for up to about eight steps at Γ, and r²SCAN at one other k-point lined up the sheet and the film's middle by the potentials at their atoms. The insulator's edges are medians over 6 cells of the glass alone, which PET-MAD quenched and r²SCAN relaxed. They are from PBE0 with 1/ε∞ of exact exchange, in one snapshot of PET-MAD's zero-point and 300 K vibrations. The sheet is cut from the 2H crystal, as r²SCAN+rVV10 relaxes that. Its edges are the free sheet's in HSE06, each moved as spin–orbit coupling moves r²SCAN's. The code is our DFT code, but for the crystal, the spin–orbit shifts and the glass's ε∞, which are VASP's.", "check_against_measurements": {"summary": "This method failed its check, against 20 barriers for holes by photoemission on MoS₂ and WS₂ of one or more layers. A change of insulator was 1.31 eV off (root mean square), where 0.5 was allowed and predicting no change gives 1.28. The values were 1.0 eV off, and the worst, one each of TiO₂ and ZnO, 2.5 eV. Three changes of channel on silica were 0.95 eV off, against 0.57. Six conduction edges by internal photoemission were from 0.4 eV too low to 1.4 eV too high. These figures are from before hydrogen was tethered to the anions in the melt. The channel's gap, which the barrier for electrons subtracts, is unchecked, as are the density, the permittivity and the bonds.", "properties": {}}, "caveats": ["The barriers rest on the dipoles of the film's faces, which the potential and the assumed amount of hydrogen set, and the standard errors leave that out. The potential feels no long-range field, and nothing keeps a film unpolarised. So a stack's barriers are for the film's middle, between faces whose own can differ by 2 eV. An insulator that is grown on a sheet may meet it quite differently, and its screening of the sheet's gap isn't included.", "A stack has a gap if r²SCAN gives it over 0.3 eV at its one k-point. The others are averaged in, and the mean is unsound if they are the majority.", "By our own rule, a cell is partly crystallised if its cations' strongest Bragg peak is over half a perfect crystal's. Glassy ones have 0.15 to 0.4 of it, and some lie between.", "The hybrid's gaps of these glasses can miss those of real films by about 2 eV either way. Silica's is 9.9 eV against a measured 8.9 (Afanas'ev and Stesmans, 2000).", "The quick quench leaves defects in some films, such as molecules of water, or silicon with under four anions."], "against_photoemission": "This very pair wasn't compared. In the check's ZrO₂ on monolayer WS₂, the barrier for holes is 0.57 eV below one group's measured value. This design may miss by another amount.", "this_stack": {"electron_barrier_ev": 1.4, "hole_barrier_ev": 2.06, "r2scan_gap_at_one_k_point_ev": 2.462}, "mean_of_all_stacks": {"electron_barrier_ev": 1.223, "hole_barrier_ev": 2.236, "percent_with_a_gap": 100.0}, "partly_crystallised": false, "strongest_bragg_peak_of_the_cations": 0.216, "closest_pair_across_without_hydrogen": {"atoms": "S–O", "angstrom": 3.1}, "hydrogens_on_no_anion": 0, "oxygens_with_two_or_more_hydrogens": 0, "quench_ps": 13.8, "structure_from_learned_potential": {"lattice_angstrom": [[10.97, 0.0, 0.0], [-5.485, 9.5, 0.0], [0.0, 0.0, 25.03]], "sites_fractional": [["W", 0.1467, 0.6708, 0.0674], ["S", 0.8154, 0.3377, 0.0037], ["S", 0.8132, 0.337, 0.1289], ["W", 0.3142, 0.0037, 0.0661], ["S", 0.9823, 0.6709, 0.0038], ["S", 0.9802, 0.671, 0.129], ["W", 0.1475, 0.1705, 0.0663], ["S", 0.815, 0.8377, 0.0033], ["S", 0.8149, 0.8379, 0.1284], ["W", 0.315, 0.5044, 0.0668], ["S", 0.9817, 0.1718, 0.0039], ["S", 0.981, 0.1702, 0.1292], ["W", 0.4821, 0.837, 0.0666], ["S", 0.1459, 0.5045, 0.0059], ["S", 0.1481, 0.5042, 0.1296], ["W", 0.4817, 0.3386, 0.0656], ["S", 0.1488, 0.0045, 0.0036], ["S", 0.1486, 0.0041, 0.1286], ["W", 0.6481, 0.6708, 0.066], ["S", 0.3142, 0.3377, 0.0039], ["S", 0.3151, 0.3375, 0.1285], ["W", 0.8151, 0.0045, 0.066], ["S", 0.4805, 0.6701, 0.004], ["S", 0.482, 0.6708, 0.1289], ["W", 0.6487, 0.1708, 0.0656], ["S", 0.3144, 0.836, 0.0046], ["S", 0.3143, 0.837, 0.129], ["W", 0.8147, 0.5042, 0.0662], ["S", 0.4811, 0.1707, 0.0034], ["S", 0.4821, 0.1725, 0.127], ["W", 0.9816, 0.8375, 0.066], ["S", 0.6483, 0.5042, 0.0034], ["S", 0.6475, 0.5041, 0.1284], ["W", 0.98, 0.3364, 0.0672], ["S", 0.6476, 0.0036, 0.0034], ["S", 0.6487, 0.0052, 0.1285], ["Zr", 0.2378, 0.4353, 0.667], ["O", 0.4299, 0.5736, 0.7053], ["O", 0.0409, 0.2764, 0.6846], ["O", 0.4977, 0.539, 0.5069], ["O", 0.3956, 0.9711, 0.3261], ["O", 0.2203, 0.6637, 0.3466], ["O", 0.0953, 0.4721, 0.6129], ["Ta", 0.9535, 0.7286, 0.5159], ["Ta", 0.3238, 0.1928, 0.7408], ["O", 0.9956, 0.6663, 0.766], ["Zr", 0.4034, 0.9399, 0.4033], ["Zr", 0.2354, 0.6461, 0.859], ["Zr", 0.4541, 0.8482, 0.5151], ["O", 0.7928, 0.66, 0.5649], ["O", 0.5455, 0.8703, 0.3792], ["O", 0.1038, 0.8042, 0.6685], ["O", 0.6003, 0.0195, 0.5671], ["O", 0.8835, 0.5067, 0.6693], ["O", 0.4678, 0.5134, 0.2998], ["Zr", 0.9145, 0.2037, 0.3115], ["Zr", 0.4547, 0.6778, 0.3428], ["O", 0.047, 0.3801, 0.3734], ["O", 0.4393, 0.0182, 0.2345], ["O", 0.2811, 0.1376, 0.8198], ["Zr", 0.7168, 0.9565, 0.7781], ["O", 0.5492, 0.365, 0.5866], ["O", 0.4315, 0.8466, 0.8757], ["O", 0.1887, 0.8235, 0.8812], ["Zr", 0.5656, 0.5672, 0.5797], ["O", 0.2258, 0.9731, 0.4127], ["O", 0.3176, 0.7526, 0.4476], ["O", 0.0426, 0.5152, 0.8359], ["Zr", 0.1244, 0.5725, 0.4204], ["O", 0.7664, 0.3716, 0.8487], ["O", 0.279, 0.7645, 0.7926], ["O", 0.3396, 0.5741, 0.8096], ["O", 0.3778, 0.1099, 0.5561], ["O", 0.0444, 0.6297, 0.4884], ["O", 0.663, 0.7203, 0.3682], ["Zr", 0.5875, 0.1423, 0.3018], ["Zr", 0.883, 0.3211, 0.6596], ["O", 0.1189, 0.2116, 0.872], ["O", 0.7171, 0.9421, 0.6921], ["O", 0.1073, 0.6622, 0.2475], ["Zr", 0.3522, 0.97, 0.8303], ["O", 0.3023, 0.1829, 0.3369], ["O", 0.3052, 0.7404, 0.569], ["Zr", 0.9896, 0.2308, 0.4415], ["Zr", 0.2835, 0.0968, 0.4799], ["O", 0.2303, 0.2215, 0.5292], ["Zr", 0.994, 0.0802, 0.5494], ["O", 0.5043, 0.1295, 0.8651], ["O", 0.654, 0.3018, 0.4837], ["O", 0.0157, 0.6595, 0.5828], ["O", 0.8448, 0.9152, 0.6025], ["Ta", 0.0672, 0.848, 0.742], ["O", 0.4063, 0.8615, 0.6754], ["O", 0.5617, 0.3204, 0.2886], ["O", 0.3799, 0.4919, 0.3934], ["Zr", 0.9994, 0.4444, 0.5374], ["O", 0.0272, 0.1029, 0.3126], ["O", 0.7227, 0.5033, 0.7756], ["O", 0.2179, 0.6009, 0.6985], ["O", 0.8599, 0.3282, 0.744], ["O", 0.839, 0.6887, 0.4572], ["O", 0.1493, 0.1969, 0.4329], ["O", 0.8665, 0.1346, 0.6165], ["O", 0.194, 0.2756, 0.7745], ["O", 0.8995, 0.823, 0.7044], ["O", 0.8589, 0.6128, 0.2953], ["O", 0.7964, 0.3241, 0.3289], ["Zr", 0.88, 0.6696, 0.6429], ["O", 0.1118, 0.1064, 0.6195], ["O", 0.2806, 0.9708, 0.7498], ["O", 0.4446, 0.0165, 0.48], ["O", 0.4101, 0.28, 0.4407], ["O", 0.5679, 0.7602, 0.5934], ["O", 0.9338, 0.8892, 0.384], ["O", 0.4211, 0.7432, 0.2744], ["O", 0.8469, 0.0036, 0.8472], ["O", 0.0327, 0.9085, 0.8125], ["Zr", 0.0058, 0.5211, 0.3046], ["O", 0.4792, 0.3991, 0.878], ["O", 0.4552, 0.3899, 0.7742], ["Zr", 0.4546, 0.3642, 0.3582], ["Zr", 0.3972, 0.7198, 0.7447], ["Zr", 0.311, 0.384, 0.8426], ["O", 0.9181, 0.081, 0.7583], ["Zr", 0.9599, 0.0539, 0.6761], ["Ta", 0.685, 0.9461, 0.6169], ["Zr", 0.1908, 0.6983, 0.6323], ["O", 0.0015, 0.2583, 0.5282], ["O", 0.5383, 0.9659, 0.7673], ["Zr", 0.3318, 0.2336, 0.6035], ["O", 0.3194, 0.3028, 0.6824], ["Ta", 0.0627, 0.0992, 0.8117], ["O", 0.9466, 0.5675, 0.3853], ["Zr", 0.6016, 0.2217, 0.5512], ["O", 0.6568, 0.1497, 0.665], ["O", 0.2611, 0.4924, 0.9022], ["O", 0.0685, 0.9266, 0.5188], ["O", 0.663, 0.4648, 0.3853], ["O", 0.3503, 0.4427, 0.6007], ["Zr", 0.5678, 0.3188, 0.8317], ["Zr", 0.6055, 0.5755, 0.7371], ["O", 0.8855, 0.0212, 0.4789], ["Ta", 0.4873, 0.0519, 0.7013], ["Zr", 0.3266, 0.4037, 0.4683], ["Ta", 0.8836, 0.4685, 0.7909], ["Zr", 0.2891, 0.8194, 0.2709], ["O", 0.5772, 0.1547, 0.3852], ["Ta", 0.1203, 0.019, 0.3482], ["O", 0.0086, 0.37, 0.2643], ["O", 0.7241, 0.0876, 0.2788], ["Zr", 0.7484, 0.3458, 0.4086], ["O", 0.8284, 0.107, 0.3899], ["O", 0.6674, 0.5897, 0.6619], ["O", 0.607, 0.8369, 0.4795], ["O", 0.3788, 0.1192, 0.6669], ["O", 0.1293, 0.8954, 0.3027], ["Zr", 0.8262, 0.6742, 0.374], ["Zr", 0.737, 0.9016, 0.4175], ["O", 0.9098, 0.3707, 0.4599], ["O", 0.1208, 0.0575, 0.7259], ["O", 0.1752, 0.463, 0.4751], ["O", 0.8168, 0.3406, 0.5785], ["O", 0.5087, 0.1946, 0.757], ["O", 0.6161, 0.7509, 0.7739], ["H", 0.653, 0.4045, 0.2846], ["H", 0.9094, 0.6868, 0.2695], ["H", 0.4621, 0.0448, 0.1977], ["H", 0.4858, 0.5105, 0.2625], ["H", 0.8334, 0.9817, 0.8847], ["H", 0.4687, 0.8894, 0.9099], ["H", 0.1937, 0.4303, 0.9282], ["H", 0.0974, 0.8125, 0.8732]]}, "structure_after_r2scan": {"lattice_angstrom": [[10.97, 0.0, 0.0], [-5.485, 9.5, 0.0], [0.0, 0.0, 25.03]], "sites_fractional": [["W", 0.1162, 0.6617, 0.0714], ["S", 0.7839, 0.3293, 0.0081], ["S", 0.7826, 0.3282, 0.1339], ["W", 0.2841, 0.996, 0.0707], ["S", 0.9504, 0.6619, 0.0082], ["S", 0.9498, 0.6623, 0.1339], ["W", 0.1173, 0.1623, 0.0708], ["S", 0.7843, 0.8286, 0.0077], ["S", 0.7842, 0.8291, 0.1334], ["W", 0.2836, 0.4956, 0.0709], ["S", 0.9512, 0.163, 0.008], ["S", 0.9506, 0.1616, 0.1337], ["W", 0.4502, 0.828, 0.0708], ["S", 0.1151, 0.495, 0.0091], ["S", 0.1167, 0.495, 0.1341], ["W", 0.4504, 0.3291, 0.0703], ["S", 0.1174, 0.9958, 0.0079], ["S", 0.1175, 0.9957, 0.1335], ["W", 0.6172, 0.6624, 0.0707], ["S", 0.2835, 0.329, 0.008], ["S", 0.2841, 0.3291, 0.1335], ["W", 0.7852, 0.9956, 0.0703], ["S", 0.4504, 0.6619, 0.0081], ["S", 0.4505, 0.6618, 0.1337], ["W", 0.6165, 0.1628, 0.0703], ["S", 0.2833, 0.8278, 0.0084], ["S", 0.2832, 0.8282, 0.1336], ["W", 0.7837, 0.4955, 0.071], ["S", 0.4499, 0.1623, 0.0075], ["S", 0.4504, 0.1635, 0.1331], ["W", 0.9507, 0.8288, 0.0707], ["S", 0.6178, 0.4959, 0.0079], ["S", 0.6165, 0.4955, 0.1335], ["W", 0.9495, 0.3281, 0.0714], ["S", 0.6169, 0.9953, 0.0078], ["S", 0.6189, 0.996, 0.132], ["Zr", 0.2476, 0.4416, 0.6651], ["O", 0.4405, 0.5808, 0.7032], ["O", 0.0513, 0.2823, 0.6834], ["O", 0.5053, 0.5357, 0.5045], ["O", 0.3926, 0.9715, 0.325], ["O", 0.2208, 0.6675, 0.3449], ["O", 0.1032, 0.4766, 0.6128], ["Ta", 0.9626, 0.7296, 0.5143], ["Ta", 0.3332, 0.2009, 0.7401], ["O", 0.004, 0.6761, 0.7658], ["Zr", 0.4084, 0.9351, 0.4012], ["Zr", 0.2444, 0.6571, 0.8562], ["Zr", 0.4587, 0.8434, 0.514], ["O", 0.8019, 0.6638, 0.5634], ["O", 0.5526, 0.8695, 0.3758], ["O", 0.1131, 0.8116, 0.6677], ["O", 0.6072, 0.0204, 0.5657], ["O", 0.9, 0.5174, 0.6693], ["O", 0.4837, 0.512, 0.2983], ["Zr", 0.9199, 0.2009, 0.3106], ["Zr", 0.4674, 0.6734, 0.3421], ["O", 0.054, 0.382, 0.3722], ["O", 0.459, 0.0011, 0.2332], ["O", 0.2882, 0.1443, 0.8182], ["Zr", 0.7262, 0.9643, 0.7775], ["O", 0.5591, 0.369, 0.5871], ["O", 0.4467, 0.8576, 0.8722], ["O", 0.2028, 0.836, 0.8769], ["Zr", 0.5745, 0.5693, 0.5769], ["O", 0.2309, 0.9717, 0.4122], ["O", 0.3275, 0.7471, 0.4452], ["O", 0.0547, 0.5223, 0.832], ["Zr", 0.1305, 0.5721, 0.4182], ["O", 0.7806, 0.389, 0.848], ["O", 0.2904, 0.7737, 0.7894], ["O", 0.3513, 0.5842, 0.8083], ["O", 0.3912, 0.1128, 0.5574], ["O", 0.0559, 0.6324, 0.4872], ["O", 0.6712, 0.7196, 0.3674], ["Zr", 0.5924, 0.1338, 0.3008], ["Zr", 0.8945, 0.3282, 0.6586], ["O", 0.1283, 0.2225, 0.8712], ["O", 0.7205, 0.9464, 0.6904], ["O", 0.1088, 0.6579, 0.2467], ["Zr", 0.3723, 0.9839, 0.8277], ["O", 0.3034, 0.1786, 0.3361], ["O", 0.3087, 0.7355, 0.5678], ["Zr", 0.9942, 0.2327, 0.4409], ["Zr", 0.2963, 0.0923, 0.4803], ["O", 0.2414, 0.2212, 0.5275], ["Zr", 0.0052, 0.0819, 0.5471], ["O", 0.5183, 0.1438, 0.8646], ["O", 0.6553, 0.2904, 0.4839], ["O", 0.0257, 0.6667, 0.5818], ["O", 0.8535, 0.9191, 0.6004], ["Ta", 0.0774, 0.8576, 0.7411], ["O", 0.4164, 0.8708, 0.6735], ["O", 0.5649, 0.3107, 0.2883], ["O", 0.3875, 0.4882, 0.3914], ["Zr", 0.0156, 0.4492, 0.5359], ["O", 0.029, 0.0974, 0.3127], ["O", 0.7303, 0.5079, 0.7723], ["O", 0.2285, 0.6077, 0.6974], ["O", 0.8666, 0.3312, 0.7427], ["O", 0.8462, 0.6841, 0.4561], ["O", 0.1544, 0.2036, 0.4307], ["O", 0.8734, 0.1379, 0.6163], ["O", 0.2026, 0.2853, 0.7738], ["O", 0.9091, 0.8312, 0.7027], ["O", 0.8553, 0.6014, 0.2935], ["O", 0.8003, 0.3179, 0.3287], ["Zr", 0.8902, 0.6769, 0.6416], ["O", 0.1209, 0.1089, 0.6183], ["O", 0.2897, 0.978, 0.7487], ["O", 0.4384, 0.0046, 0.4792], ["O", 0.4141, 0.2745, 0.439], ["O", 0.5754, 0.7623, 0.5902], ["O", 0.9371, 0.8862, 0.3854], ["O", 0.4235, 0.7333, 0.2744], ["O", 0.8565, 0.0175, 0.846], ["O", 0.0392, 0.9179, 0.811], ["Zr", 0.0056, 0.5163, 0.3034], ["O", 0.4875, 0.4089, 0.8769], ["O", 0.4639, 0.3969, 0.7735], ["Zr", 0.4603, 0.3581, 0.3563], ["Zr", 0.4084, 0.728, 0.7427], ["Zr", 0.3193, 0.3951, 0.842], ["O", 0.926, 0.0845, 0.7558], ["Zr", 0.968, 0.059, 0.6743], ["Ta", 0.6929, 0.9475, 0.6149], ["Zr", 0.1985, 0.7039, 0.632], ["O", 0.0132, 0.261, 0.5278], ["O", 0.5476, 0.9742, 0.7655], ["Zr", 0.3408, 0.2371, 0.6027], ["O", 0.3285, 0.3104, 0.6814], ["Ta", 0.0717, 0.1091, 0.8108], ["O", 0.9511, 0.5655, 0.384], ["Zr", 0.6157, 0.2268, 0.5541], ["O", 0.6638, 0.1644, 0.6623], ["O", 0.2649, 0.5034, 0.9018], ["O", 0.0783, 0.9284, 0.5166], ["O", 0.6688, 0.4604, 0.3851], ["O", 0.3594, 0.4463, 0.5989], ["Zr", 0.5804, 0.3323, 0.831], ["Zr", 0.6144, 0.5831, 0.7349], ["O", 0.8922, 0.0231, 0.4781], ["Ta", 0.4974, 0.0604, 0.7001], ["Zr", 0.3306, 0.3984, 0.4664], ["Ta", 0.8935, 0.4763, 0.7881], ["Zr", 0.2921, 0.8091, 0.2722], ["O", 0.5807, 0.1474, 0.3848], ["Ta", 0.1228, 0.0141, 0.3487], ["O", 0.0121, 0.3666, 0.2632], ["O", 0.731, 0.0819, 0.2778], ["Zr", 0.7507, 0.3393, 0.4087], ["O", 0.8327, 0.1086, 0.3894], ["O", 0.678, 0.5959, 0.66], ["O", 0.6144, 0.839, 0.4776], ["O", 0.3875, 0.1284, 0.6675], ["O", 0.1229, 0.8849, 0.3043], ["Zr", 0.8333, 0.6712, 0.3727], ["Zr", 0.7447, 0.9032, 0.4158], ["O", 0.9159, 0.3725, 0.4596], ["O", 0.1307, 0.0659, 0.725], ["O", 0.1826, 0.4634, 0.4737], ["O", 0.8313, 0.3489, 0.5772], ["O", 0.5156, 0.1979, 0.7583], ["O", 0.626, 0.759, 0.7722], ["H", 0.655, 0.3961, 0.2828], ["H", 0.9007, 0.6722, 0.266], ["H", 0.517, 0.9886, 0.207], ["H", 0.497, 0.5066, 0.2606], ["H", 0.846, 0.0119, 0.8842], ["H", 0.4886, 0.8994, 0.9061], ["H", 0.1904, 0.4384, 0.9251], ["H", 0.1138, 0.8304, 0.8681]]}, "definitions": "The barrier for holes is the channel's valence edge less the insulator's, and that for electrons is the insulator's conduction edge less the channel's. By our own rule, the glass's valence edge passes over one filled level for every 20 anions, which in oxides usually puts it 0.2 to 0.7 eV under the highest, and with nitrogen can put it further. Its conduction edge passes over up to as many empty levels that are spread over fewer than ten atoms.", "run_times": ["r²SCAN and HSE06 on the channel in our DFT code, 2 runs (3 to 12 atoms): 22 to 28 s each on 16 vCPUs (AMD EPYC, Intel Xeon).", "melt, quench and vibrations of the glass with PET-MAD, 6 runs (93 atoms): 1,764 to 1,951 s each on 4 vCPUs (AMD EPYC).", "r²SCAN relaxation of the glass in our DFT code, 6 runs (93 atoms): 109 to 373 s each on 16 vCPUs (AMD EPYC, Intel Xeon).", "levels of the glass in our DFT code, once with HSE06 and twice with dielectric-dependent PBE0, 6 runs (93 atoms): 173 to 375 s each on 16 vCPUs (AMD EPYC).", "melt and quench of the film with PET-MAD, 16 runs (136 atoms): 1,076 to 2,406 s each on 4 vCPUs (AMD EPYC, Intel Xeon).", "relaxation of the sheet on the film with PET-MAD and D3, 16 runs (172 atoms): 397 to 988 s each on 4 vCPUs (AMD EPYC).", "r²SCAN+rVV10 relaxation of the stack in our DFT code, 16 runs (172 atoms): 67 to 182 s each on 16 vCPUs (AMD EPYC, Intel Xeon)."]}